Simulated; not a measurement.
{"formula": "Fe2IrO6", "space_group": "Pnnm", "property": "magnetic ground state among collinear orders", "method": {"name": "r²SCAN+U (U = 2.5 eV on Fe)", "program": "dft", "known_error": "On oxides and halides with a U in our tests, it told rightly whether a magnet has a net moment or is an antiferromagnet in 158 of 184, missed measured ordered moments by 0.3 μB on average, and gave an order to 10 of 11 that really have none. Its competing phases and elements may have used any of our builds. Put on one zero, their energies agreed within 0.13 meV per atom in nine of ten, but about one magnetic run in fifty ended in another state."}, "notes": ["The moments are spins alone, and a site's is that within a sphere whose radius is about 0.4 of its atom's shortest bond. That holds only a third to three quarters of a 4d or 5d ion's spin.", "A label such as O1 counts that element's sites, in the structure's order.", "The values with spin–orbit coupling rest on a further run, with no atom moved and the spins started along c. All the others leave it out.", "The magnetic orders were compared without spin–orbit coupling, which is strong on Ir, and can change which is lowest."], "caution": "Some of these results are doubtful; see the notes after them.", "values": {"magnetic_order": "antiferromagnetic", "kind_of_order_is_decided_in_this_method": true, "net_moment_μB_per_formula_unit": 0.0, "site_moments_μB": {"Fe": [3.85, -3.85], "Ir": [0.95, -0.95], "O1": [0.24, -0.24, 0.18, -0.18], "O2": [0.09, -0.09, 0.02, -0.02]}, "with_spin_orbit": {"sizes_of_spin_moments_μB": {"Fe": 3.85, "Ir": 0.88, "O": {"from": 0.03, "to": 0.23}}}, "without_it_on_the_same_k_points": {"sizes_of_spin_moments_μB": {"Fe": 3.85, "Ir": 0.95, "O": {"from": 0.02, "to": 0.24}}}, "list_of_orders": [{"order": "the ground state's order (spins opposed in none of the Fe–Fe pairs at 3.19 Å, half at 3.61 Å, none at 4.62 Å and 2/3 at 5.18 Å)", "energy_meV_per_magnetic_atom": -4.9}, {"order": "parallel spins on Fe with Ir opposed", "energy_meV_per_magnetic_atom": 0}, {"order": "spins opposed in all of the Fe–Fe pairs at 3.19 Å, half at 3.61 Å, none at 4.62 Å and 2/3 at 5.18 Å", "energy_meV_per_magnetic_atom": 0.6}, {"order": "spins opposed in half of the Fe–Fe pairs at 3.19 Å, 3/4 at 3.61 Å, none at 4.62 Å and 2/3 at 5.18 Å", "energy_meV_per_magnetic_atom": 1.5}]}, "structure": {"cell": {"a": 4.64, "b": 5.147, "c": 8.405}, "sites": [["Fe", "4e", 0, 0, 0.1925], ["Ir", "2c", 0, 0.5, 0], ["O", "4g", 0.1984, 0.1749, 0], ["O", "8h", 0.2302, 0.6612, 0.1643]], "relaxed_in": "r²SCAN+U (U = 2.5 eV on Fe)", "starting_structure": "a calculated one from the Alexandria database"}, "ground_state": {"method": "r²SCAN+U", "program": "dft", "energy_above_hull_meV_per_atom": 79}, "notes_on_the_results": {"notes": ["By their coarse meshes of k-points, the list's energies can be several meV off.", "Another structure of this formula, one built by analogy with a form of Co₂IrO₆, in space group P4_2/mnm, lies 54 meV per atom below the crystal.", "Spins are opposed in half of the Fe–Ir pairs at 3.04 Å and in none of the Fe–Fe pairs at 3.24 Å. The spins form (210) layers 1.1 Å apart, two up and two down.", "This is the lowest state found from 27 collinear starts. The list's distances and energies, per Fe or Ir atom, are from rougher runs with fewer k-points, on the structure relaxed from parallel spins. With the two compared states relaxed and with the full k-points, this state lies 17.9 meV per Fe or Ir atom below the state whose large Fe spins are parallel. The list leaves out further states, from +5.3 up. In the list, the state at 0 is a metal.", "In its magnetic order, a distortion shifts atoms by up to 0.05 Å, which is averaged out in the structure that is given. Before that averaging, Fe has 6 O at 1.92 to 2.10 Å; Ir has 6 O (1 at 1.88, 2 at 1.93 and 3 at 1.94 Å).", "The crystal has moments on Ir, which has no U, and in our tests on such compounds the gap in r²SCAN+U was typically a third of HSE06's."]}}